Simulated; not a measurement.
{"formula": "BaZn2AlSn", "space_group": "I4mm", "property": "Bader charges", "method": {"name": "r²SCAN, with Bader's analysis of the density", "program": "our DFT code", "known_error": "In our tests on over 100 crystals, our DFT code's and VASP's mean charges of an element differed by 0.01 e in the median, and by about 0.3 e at most, in perchlorates, where our DFT code's match a calculation with all the electrons."}, "notes": ["A Bader charge is not an oxidation state: in a salt it's usually smaller, and in an alloy it also counts how the atoms share the space.", "Our own script averages the atoms' charges, and gives any maximum of the density on a bond between two like atoms of a non-metal or metalloid to those atoms.", "Electrons between the atoms, as in an electride, count as an atom's unless the density has a maximum there.", "The values leave out spin–orbit coupling."], "structure": {"cell": {"a": 4.64, "c": 11.208}, "sites": [["Ba", "2a", 0, 0, 0], ["Zn", "4b", 0, 0.5, 0.2358], ["Al", "2a", 0, 0, 0.6234], ["Sn", "2a", 0, 0, 0.3729]], "relaxed_in": "r²SCAN", "starting_structure": "a calculated one from the Open Quantum Materials Database"}, "values": {"mean_charges_e": {"Ba": 1.21, "Zn": -0.42, "Al": 0.52, "Sn": -0.9}, "mean_basin_volumes_Å3": {"Ba": 27.0, "Zn": 21.6, "Al": 17.7, "Sn": 32.8}}, "ground_state": {"method": "r²SCAN", "program": "our DFT code", "energy_above_hull_meV_per_atom": 34, "magnetic_order": "none"}, "run_times": {"this_property": ["Our DFT code, r²SCAN single point with Bader charges (5 atoms, 864 k-points): 21 s on 4 vCPUs (AMD EPYC)."]}}